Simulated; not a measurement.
{"formula": "K2O2", "space_group": "Cmce", "property": "Seebeck coefficient against doping and temperature", "of": {"carriers": "holes"}, "method": {"name": "Boltzmann equation at a constant relaxation time, on HSE06's bands with spin–orbit coupling, as our own script fitted them to its levels and r²SCAN's", "program": "The DFT code and BoltzTraP2 26.3.1", "known_error": "In our only tests with gaps over 1 eV in r²SCAN, on three oxides and TiCoSb, whose gaps reach 2.2 eV, it fell short of all 14 measured coefficients, typically by a third."}, "notes": ["BoltzTraP2 interpolated the bands from 178 k-points that symmetry leaves distinct, and misses further points near the edges by about 1 meV.", "Each mass is that of one parabolic band with as many holes and the same conductivity or Seebeck coefficient.", "The values without an axis are for grains of all orientations side by side.", "While one sign of carrier conducts, the coefficient depends on how the relaxation time changes with energy, and not on its length. The second set of values has scattering in proportion to the density of states, which in doped crystals missed measurements by more, nearly always falling short, and sometimes had the wrong sign.", "Doping only moves the Fermi level in the static crystal's bands, which is crude at 10²¹ per cm³. Phonon drag and polarons are left out, and whether the crystal can be so doped or so heated isn't calculated.", "The remaining notes are on the crystal's structure and ground state.", "The gap in r²SCAN is typically 20 to 30% too narrow, by our tests."], "caution": "Some of these results are doubtful; see the notes after them.", "structure": {"cell": {"a": 6.694, "b": 6.961, "c": 6.45}, "sites": [["K", "8e", 0.25, 0.159, 0.25], ["O", "8f", 0, 0.0874, 0.5687]], "relaxed_in": "r²SCAN", "starting_structure": "a measured one from the Crystallography Open Database"}, "values": {"net_doping_per_cm3": [1e+18, 1e+19, 1e+20, 1e+21], "seebeck_coefficient_microvolt_per_K": {"300 K": [715, 517, 326, 175], "600 K": [849, 651, 453, 262], "900 K": [895, 697, 498, 302]}, "seebeck_coefficient_with_scattering_by_density_of_states_microvolt_per_K": {"300 K": [612, 413, 218, 48], "600 K": [743, 545, 348, 158], "900 K": [817, 619, 421, 227]}, "seebeck_coefficient_by_axis_microvolt_per_K": {"a": {"300 K": [743, 545, 354, 201], "600 K": [860, 661, 463, 269], "900 K": [892, 693, 495, 297]}, "b": {"300 K": [678, 480, 287, 138], "600 K": [832, 634, 437, 250], "900 K": [894, 696, 498, 302]}, "c": {"300 K": [756, 558, 365, 199], "600 K": [860, 662, 464, 269], "900 K": [898, 700, 501, 303]}}, "conductivity_over_relaxation_time_1e18_per_ohm_m_s": {"300 K": [0.0052, 0.052, 0.5, 4.0], "600 K": [0.0026, 0.026, 0.26, 2.4], "900 K": [0.0017, 0.017, 0.17, 1.7]}, "conductivity_over_relaxation_time_by_axis_1e18_per_ohm_m_s": {"a": {"300 K": [0.0028, 0.027, 0.27, 2.4], "600 K": [0.0016, 0.016, 0.16, 1.5], "900 K": [0.0011, 0.011, 0.11, 1.1]}, "b": {"300 K": [0.0077, 0.077, 0.72, 4.7], "600 K": [0.003, 0.03, 0.3, 2.6], "900 K": [0.0019, 0.019, 0.19, 1.8]}, "c": {"300 K": [0.0052, 0.052, 0.51, 4.8], "600 K": [0.0032, 0.032, 0.32, 3.0], "900 K": [0.0022, 0.022, 0.22, 2.1]}}, "fermi_level_below_the_valence_band_top_eV": {"300 K": [-0.15, -0.09, -0.03, 0.04], "600 K": [-0.39, -0.27, -0.15, -0.03], "900 K": [-0.65, -0.47, -0.29, -0.11]}, "conductivity_mass_in_electron_masses": {"300 K": [5.4, 5.4, 5.6, 7.1], "600 K": [11, 11, 11, 12], "900 K": [16, 16, 16, 17]}, "seebeck_mass_in_electron_masses": {"300 K": [5.6, 5.6, 5.8, 7.7], "600 K": [7.9, 7.9, 7.9, 8.1], "900 K": [7.5, 7.5, 7.5, 7.4]}, "highest_power_factor_over_relaxation_time_1e10_W_per_m_K2_s": {"300 K": 12, "600 K": 16, "900 K": 15}, "doping_at_that_power_factor_per_cm3": {"300 K": 1e+21, "600 K": 1e+21, "900 K": 1e+21}, "seebeck_coefficient_at_that_power_factor_microvolt_per_K": {"300 K": 175, "600 K": 262, "900 K": 302}, "gap_of_these_bands_eV": 4.12}, "ground_state": {"method": "r²SCAN", "program": "dft", "energy_above_hull_meV_per_atom": 0, "magnetic_order": "none"}, "notes_on_the_results": {"notes": ["The holes are so heavy that they may hop rather than move in bands, which the calculation assumes.", "The bands are r²SCAN's, corrected by a fit to HSE06's own levels at 80 k-points. Near the edges the fit misses a point that is left out of it by about 7 meV, on average.", "The bands have a gap of 4.12 eV, against a gap of 2.95 eV in r²SCAN with spin–orbit coupling.", "Within 0.3 eV of their top, the valence bands have maxima at the zone-boundary point k = (0, 1, 0) (one valley), at the zone-boundary point k = (0, 1, 0) (one valley, 0.08 eV lower), at a point near k = (0.26, 0, 0) (2 valleys, 0.19 eV lower), at a point near k = (0.01, 0.68, 0.5) (2 valleys, 0.23 eV lower) and further off at other points. Here k is in the reciprocal axes of the conventional cell. Valleys with a barrier of under 15 meV between them count as one.", "The highest power factor is sought among the dopings of 10¹⁷ to 10²¹ per cm³ that give the coefficient the carriers' own sign, and leave the Fermi level within 0.5 eV of the gap. At 300, 600 and 900 K it is still rising at one of those limits."]}, "run_times": {"this_property": ["r²SCAN+SOC single point with band energies, 5 runs (8 atoms, 72 k-points): from 5 s (bands at 55 k-points) to 14 s (bands at 30 k-points) on 16 vCPUs, summing to 51 s.", "r²SCAN+SOC single point with band energies (8 atoms, 72 k-points, bands at 12 k-points): 8 s on 4 vCPUs (AMD EPYC).", "Gaussian-process model of a hybrid's correction to the bands, 4 runs: 1 s each on 4 vCPUs (AMD EPYC), summing to 4 s.", "HSE06+SOC single point with band energies, 3 runs (8 atoms, 32 k-points, light settings): from 23 s (bands at 20 k-points) to 2.0 min (bands at 28 k-points) on 16 vCPUs, summing to 2.9 min.", "BoltzTraP2, band interpolation and Boltzmann transport (8 atoms, 6 bands, 178 irreducible k-points): 5 s on 4 vCPUs (AMD EPYC).", "BoltzTraP2, band interpolation and search for valleys (8 atoms, 6 bands, 178 irreducible k-points): 2 s on 4 vCPUs (AMD EPYC).", "Together these used 61 vCPU-minutes."]}}